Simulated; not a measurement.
{"guest": "B", "face": "Al₃Ta(110)", "about": "B in place of Al, from the face inwards. That bears on whether it gathers at the face of a growing film of Al3Ta, or is buried in it. The face was cut from the crystal with a = 3.85, c = 8.55 Å, with Al outermost.", "method": "Plane-wave PAW DFT in VASP 6.6.1, with its usual datasets at 450 eV. rev-vdW-DF2 made the structures, from the proposals of the learned potential PET-MAD. RPBE, BEEF-vdW and r²SCAN+rVV10 are single points on those, with all lengths scaled to each one's own lattice. The face is an ideal one, in a small cell with no other defect, and energies are electronic unless they say otherwise. The slab is Al42Ta12, 10.8 Å thick with its lowest 18 atoms held, in a cell of 0.70 nm² by 24.4 Å. Its k-mesh is 3×3 for structures and 4×4 shifted for energies, which are extrapolated from a Gaussian smearing of 0.2 eV, and have a dipole correction. The slab's runs have no spin, and each state was tested for a magnet from one start in rev-vdW-DF2. Against rev-vdW-DF2's, lengths are +0.9% in RPBE, +0.2% in BEEF-vdW, -0.5% in r²SCAN+rVV10. The guest is counted from BH3 less 3/2 H2, in the gas, and the atom that it replaces from solid Al, which needn't be in equilibrium with this compound.", "search": "One Al atom was replaced in each of 4 of its planes, which belong to 2 unlike sublattices. Energies are compared within each. At each site, PET-MAD relaxed 32 starts up to 1.5 Å off the site, and DFT the lowest one or two that stayed within 2.4 Å of it and left the other atoms on theirs. Any structure in which whole planes of the film had slid was set aside, even if lower, since these values are for the unfaulted film. The guest may be lower between the atoms, on top of the face, or where a neighbour has filled the site, none of which is sought here, and nor is any barrier.", "known_errors": ["Our check against measurements, mostly quoted ones, had only lone atoms in pure metals, with no halogen and only two on a lattice site. It added the interstitials' zero-point energies. For the deepest H's energy against the enthalpy of solution in the bulk, in 14 cases (H), rev-vdW-DF2 was off by a mean 0.11 eV (24% of their mean size), and by 21% in the changes between them, which met our mark. The first figure is 42% in RPBE, 52% in BEEF-vdW and 23% in r²SCAN+rVV10. For the face's state against the deepest, beside the enthalpy of segregation, in 15 cases (C, S, Si and H), rev-vdW-DF2 was off by a mean 0.29 eV (23% of their mean size), and by 56% in the changes between them, which missed our mark. The first figure is 25% in RPBE, 25% in BEEF-vdW and 30% in r²SCAN+rVV10. Those on a lattice site were off by 0.70 eV (50%) and 0.75 eV (79%), against measurements that we had marked beforehand as weak.", "In random samples, the differences between a case's states and tops moved by a mean 0.01 eV (1% of their mean size) and at most 0.10 eV, in 174 cases, with two more k-points each way in rev-vdW-DF2. Lone atoms' formation energies then moved by a mean 0.01 eV (1% of their mean size) and at most 0.14 eV, in 171 cases. The Bader charges' grid wasn't tested.", "Our DFT code, a second code with its own datasets, differed on the energies between states and tops by a mean 0.02 eV (1% of their mean size) and at most 0.14 eV, in 122 cases, and in r²SCAN+rVV10 by a mean 0.02 eV (1% of their mean size) and at most 0.15 eV, in 122 cases. It didn't repeat the formation energies.", "On lattice sites, a larger slab moved those differences in rev-vdW-DF2 by a mean 0.11 eV (13% of their mean size) and at most 0.53 eV, in 18 cases, and the formation energies by a mean 0.09 eV (5% of their mean size) and at most 0.59 eV, in 20 cases.", "Between the atoms, a larger slab moved those differences in rev-vdW-DF2 by a mean 0.08 eV (4% of their mean size) and at most 0.37 eV, in 9 cases, and the formation energies by a mean 0.05 eV (4% of their mean size) and at most 0.20 eV, in 9 cases.", "With three times the starts, on the same potential, 1 of 119 states and 1 of 15 tops were new or over 0.05 eV lower."], "sites": [{"site_under_the_outermost_atoms_Å": 0.0, "sublattice": "A", "the_guest_lies": "in the site", "formation_energy_eV": {"rev-vdW-DF2": 0.32, "RPBE": 0.58, "BEEF-vdW": 0.52, "r²SCAN+rVV10": 0.43, "range": "0.26 eV, 56% of their mean size", "signs": "agree"}, "energy_over_that_at_5.3_Å_eV": {"rev-vdW-DF2": -0.77, "RPBE": -0.84, "BEEF-vdW": -0.86, "r²SCAN+rVV10": -0.92, "range": "0.15 eV, 18% of their mean size", "signs": "agree"}, "in_rev-vdW-DF2": {"move_off_the_site_Å": 0.54, "height_over_the_clean_face's_outermost_atoms_Å": -0.54, "nearest_neighbours_Å": {"Al": [2.17, 2.5, 2.51, 2.64], "Ta": [2.52, 2.56]}, "bader_charge_e": -1.63, "largest_move_of_a_film_atom_Å": 0.1, "it_and_its_neighbours_Å": "B 0.00 0.00 -0.54; Al -0.01 0.03 -2.71; Al -2.08 -1.31 -0.99; Al 2.06 1.37 -0.99; Ta 2.05 -1.29 -1.26; Ta -2.06 1.35 -1.26; Al 0.00 -2.59 -0.01"}}, {"site_under_the_outermost_atoms_Å": 1.1, "sublattice": "B", "the_guest_lies": "in the site", "formation_energy_eV": {"rev-vdW-DF2": 0.97, "RPBE": 1.28, "BEEF-vdW": 1.21, "r²SCAN+rVV10": 1.17, "range": "0.31 eV, 27% of their mean size", "signs": "agree"}, "energy_over_that_at_4.0_Å_eV": {"rev-vdW-DF2": 0.66, "RPBE": 0.67, "BEEF-vdW": 0.66, "r²SCAN+rVV10": 0.65, "range": "0.02 eV, 3% of their mean size", "signs": "agree"}, "in_rev-vdW-DF2": {"move_off_the_site_Å": 0.04, "height_over_the_clean_face's_outermost_atoms_Å": -1.09, "nearest_neighbours_Å": {"Ta": [2.58, 2.59, 2.81], "Al": [2.66, 2.66, 2.67, 2.67, 2.98, 2.98, 2.99, 2.99]}, "bader_charge_e": -1.0, "largest_move_of_a_film_atom_Å": 0.14, "it_and_its_neighbours_Å": "B 0.00 0.00 -1.09; Ta 0.00 2.58 -1.28; Ta 0.00 -2.58 -1.28; Al 2.07 -1.31 -0.05; Al 2.07 1.31 -0.05; Al -2.08 -1.31 -0.05; Al -2.08 1.31 -0.05; Ta 0.00 0.00 -3.91; Al 2.15 1.35 -2.65; Al 2.15 -1.35 -2.65; Al -2.16 1.35 -2.65; Al -2.16 -1.35 -2.65"}}, {"site_under_the_outermost_atoms_Å": 4.0, "sublattice": "B", "the_guest_lies": "in the site", "formation_energy_eV": {"rev-vdW-DF2": 0.31, "RPBE": 0.61, "BEEF-vdW": 0.55, "r²SCAN+rVV10": 0.53, "range": "0.30 eV, 60% of their mean size", "signs": "agree"}, "in_rev-vdW-DF2": {"move_off_the_site_Å": 0.05, "height_over_the_clean_face's_outermost_atoms_Å": -4.02, "nearest_neighbours_Å": {"Ta": [2.46, 2.51, 2.57, 2.57], "Al": [2.86, 2.86, 2.87, 2.87, 2.87, 2.87, 2.87, 2.87]}, "bader_charge_e": -1.0, "largest_move_of_a_film_atom_Å": 0.3, "it_and_its_neighbours_Å": "B 0.00 0.00 -4.02; Ta 0.00 0.00 -1.56; Ta 0.00 0.00 -6.52; Ta 0.00 -2.57 -4.01; Ta 0.00 2.57 -4.01; Al 2.16 -1.34 -2.71; Al 2.16 1.35 -2.71; Al -2.17 -1.34 -2.71; Al -2.17 1.35 -2.71; Al 2.15 -1.35 -5.35; Al 2.15 1.35 -5.35; Al -2.16 -1.34 -5.35; Al -2.16 1.35 -5.35"}}, {"site_under_the_outermost_atoms_Å": 5.3, "sublattice": "A", "the_guest_lies": "in the site", "formation_energy_eV": {"rev-vdW-DF2": 1.1, "RPBE": 1.43, "BEEF-vdW": 1.38, "r²SCAN+rVV10": 1.35, "range": "0.33 eV, 25% of their mean size", "signs": "agree"}, "in_rev-vdW-DF2": {"move_off_the_site_Å": 0.09, "height_over_the_clean_face's_outermost_atoms_Å": -5.43, "nearest_neighbours_Å": {"Al": [2.59, 2.6, 2.6, 2.63, 2.81, 2.82, 2.92, 2.92], "Ta": [2.78, 2.78, 2.86, 2.87]}, "bader_charge_e": -1.17, "largest_move_of_a_film_atom_Å": 0.21, "it_and_its_neighbours_Å": "B 0.00 0.00 -5.43; Al 0.00 0.00 -2.84; Al 0.00 -2.60 -5.36; Al 0.00 2.60 -5.36; Al 0.00 0.00 -8.07; Ta 2.10 1.33 -6.67; Ta -2.10 -1.33 -6.67; Al 2.11 -1.36 -6.71; Al -2.11 1.36 -6.71; Ta 2.12 -1.34 -4.04; Ta -2.12 1.34 -4.04; Al 2.15 1.37 -4.01; Al -2.15 -1.36 -4.01"}}], "run_times": ["a search with the learned potential PET-MAD, 5 runs (54 atoms): 41 to 54 s each on 16 vCPUs (AMD EPYC).", "rev-vdW-DF2 single point on a slab in our DFT code, 5 runs (54 atoms): 13 to 39 s each on 16 vCPUs (AMD EPYC, Intel Xeon).", "r²SCAN+rVV10 single point on a slab in our DFT code, 5 runs (54 atoms): 45 to 106 s each on 16 vCPUs (AMD EPYC, Intel Xeon)."]}